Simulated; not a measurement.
{"material": "Fm-3m Co₂FeAl(100) on P6₃/mmc Zr₂InN(0001)", "family": "joints between two conductors", "design": {"substrate": "Zr2InN", "film": "Co2FeAl", "fit": 1}, "method": "One abrupt interface between two stoichiometric slabs in vacuum, at 0 K, with the film strained to the substrate. Indices are on the axes of each space group's standard setting. Each crystal was relaxed beforehand in r²SCAN+rVV10 in VASP. The learned potential PET-MAD ranked its faces and endings, and with D3 chose the arrangement, and but for magnetic metals and some other magnets set the film's thinning and inner displacements and each slab's far face, which DFT holds as they are. r²SCAN+rVV10 in our DFT code (PAW, 480 eV, dipole correction) relaxed up to 6 Å on each side of the interface, and the same atoms of each slab alone, for up to three pairs of endings. The values are those of the pair with the highest work of separation less the cost of its two cuts, which is the potential's less what the bare slabs gain in DFT.", "check_against_measurements": {"summary": "The works were compared with published values for 30 pairs. The 6 pairs of solid elements, whose values rest on estimated surface energies, were 0.27 J/m² off (root mean square), but the 24 of a metal on a carbide, nitride or boride, mostly measured as liquid drops and then raised by 28% (the median by which the solid metals' calculated surface energies exceed their liquids' measured surface tensions), were 1.3 J/m² too high on average, and their differences hardly beat predicting none (1.15 against 1.26 J/m²). The work functions of 41 faces, nearly all of elements, were 0.31 eV off, and 0.11 eV too low on average. Works between other compounds, and the distance, are unchecked. About a fifth of the library was added after this comparison: most of its magnets, ordered alloys and semimetals, every crystal of over 24 atoms, and those with Pr, Nd or a noble gas.", "properties": {"work of separation": {"bar": "missed, with an error in a change of 1.18 J/m², against a bar of 0.45 and 1.44 for predicting no change", "least_change_taken_as_resolved": "1.45 J/m²"}, "contact potential": {"bar": "missed, with an error in a change of 0.41 eV, against a bar of 0.30 and 0.82 for predicting no change", "least_change_taken_as_resolved": "0.45 eV"}}}, "warnings": ["Nothing tests how far the two crystals would react in time, or whether this interface could be grown. Other faces, endings or oxygen contents can give very different values."], "substrate": {"formula": "Zr2InN", "space_group": "P6_3/mmc", "lattice_lengths_A": [3.285, 3.285, 14.876], "face": "(0001)", "cells_in_the_ending": 1, "outer_planes_before_relaxing": "Zr, N at 1.3 Å, Zr at 2.5 Å", "on_the_relaxed_bare_face": "each element's outermost atom lies at a depth of 0.0 Å for Zr, 1.2 Å for N and 4.9 Å for In", "bare_work_function_eV": 4.58}, "film": {"formula": "Co2FeAl", "space_group": "Fm-3m", "lattice_lengths_A": [5.644, 5.644, 5.644], "face": "(100)", "cells_in_the_ending": 1, "outer_planes_before_relaxing": "Co₂, FeAl at 1.4 Å, Co₂ at 2.8 Å", "on_the_relaxed_bare_face": "each element's outermost atom lies at a depth of 0.0 Å for Co, 1.5 Å for Al and 1.6 Å for Fe", "note": "The lattice lengths are the unstrained crystal's, and the bare levels the strained film's.", "bare_work_function_eV": 4.18}, "fit": "3 cells of Co₂FeAl(100) on 5 of Zr₂InN(0001), with [001] along [1-100], in 46.7 Å² and 100 atoms; the film is strained by +0.8% and −3.0% in the plane and +1.2% along its normal", "values": {"work_of_separation_J_per_m2": 4.93, "shortest_distance_across_A": 2.5, "contact_potential_eV": -0.4}, "standard_errors": {}, "definitions": {"work_of_separation_J_per_m2": "The energy to part the interface into two relaxed slabs, with the film still strained.", "shortest_distance_across_A": "The shortest distance between an atom of the substrate and one of the film.", "contact_potential_eV": "The film's work function less the substrate's, on the bare faces that join."}, "search": ["the learned potential PET-MAD, with D3's dispersion, relaxed 32 placings of 4 pairs of endings, and has a work of separation of 4.95 J/m² for this one", "Zr₂InN ends, before relaxing and in one cell of its face, in Zr, N at 1.3 Å, Zr at 2.5 Å", "Co₂FeAl ends, before relaxing and in one cell of its face, in Co₂, FeAl at 1.4 Å, Co₂ at 2.8 Å", "the potential has no spin, and was given Ni in place of Co and Cr in place of Fe", "in the search, ferromagnetic Co₂FeAl kept its bulk's structure throughout"], "other_endings": ["in the same DFT with Co₂FeAl ending in FeAl, Co₂ at 1.4 Å, FeAl at 2.8 Å, which ranks 0.98 J/m² behind: contact potential −0.50 eV and work of separation 3.94 J/m², with a bare work function of 4.08 eV for Co₂FeAl and Fe–Zr nearest across (its joined cell's furthest atom, of Al, moved 0.11 Å)", "in the same DFT with Zr₂InN ending in In, Zr at 2.5 Å, which ranks 1.59 J/m² behind: contact potential +0.13 eV and work of separation 3.35 J/m², with a bare work function of 4.05 eV for Zr₂InN and Co–In nearest across (its joined cell's furthest atom, of In, moved 0.21 Å)"], "bonding": "shortest distance across 2.50 Å (Co–Zr, the film's atom first); contacts within 1.17 times their covalent radii and 0.7 Å of both atoms' shortest: Co–Zr 34.2 per nm² at 2.50–3.04 Å, Fe–Zr 2.1 per nm² at 3.32 Å", "structure": {"cell_A": [[0.0, 5.69, 0.0], [-8.213, -2.845, 0.0], [0.0, 0.0, 40.32]], "symbols": "In Zr N Zr In Zr N Zr In Zr N Zr In Zr N Zr In Zr N Zr In Zr N Zr In Zr N Zr In Zr N Zr In Zr N Zr In Zr N Zr Fe Al Co Co Fe Al Co Co Fe Al Co Co Fe Al Co Co Fe Al Co Co Fe Al Co Co Fe Al Co Co Fe Al Co Co Fe Al Co Co Fe Al Co Co Fe Al Co Co Fe Al Co Co Fe Al Co Co Fe Al Co Co Fe Al Co Co", "substrate_atoms": 40, "positions_from_the_learned_potential_A": [[-6.58, 1.89, 6.51], [-4.93, 0.95, 9.0], [-6.57, -0.0, 10.22], [-6.57, 1.9, 11.49], [-4.93, 0.95, 13.96], [-6.56, 1.89, 16.41], [-6.55, -0.01, 17.63], [-4.92, 0.93, 18.95], [-3.29, 1.89, 6.51], [-1.65, 0.95, 9.0], [-3.29, -0.0, 10.22], [-3.29, 1.9, 11.49], [-1.64, 0.95, 13.96], [-3.28, 1.89, 16.42], [-3.29, -0.01, 17.62], [-1.69, 0.92, 18.97], [-4.93, -0.96, 6.51], [-3.29, 3.79, 9.0], [-4.93, 2.84, 10.22], [-4.93, -0.95, 11.49], [-3.29, 3.79, 13.96], [-4.92, -0.95, 16.41], [-4.93, 2.85, 17.65], [-3.26, 3.76, 18.87], [-0.0, 1.89, 6.51], [-6.57, -1.9, 9.0], [-0.0, 5.69, 10.22], [-0.0, 1.9, 11.49], [-6.57, -1.9, 13.96], [-0.01, 1.9, 16.42], [-0.01, 5.68, 17.65], [-6.61, -1.94, 18.88], [-1.65, 4.73, 6.51], [-0.0, 3.79, 9.0], [-1.64, 2.84, 10.22], [-1.64, 4.74, 11.49], [-0.0, 3.79, 13.96], [-1.62, 4.75, 16.42], [-1.62, 2.84, 17.66], [-8.15, 0.92, 18.95], [-2.11, 3.74, 33.81], [-2.11, 0.9, 33.81], [-0.74, 2.32, 32.39], [-3.48, 2.32, 32.39], [-2.11, 0.9, 30.96], [-2.11, 3.74, 30.96], [-3.48, 2.32, 29.53], [-0.74, 2.32, 29.53], [-2.11, 3.74, 28.1], [-2.11, 0.9, 28.1], [-0.74, 2.32, 26.68], [-3.48, 2.32, 26.68], [-2.11, 0.9, 25.25], [-2.11, 3.74, 25.25], [-3.48, 2.32, 23.82], [-0.74, 2.32, 23.82], [-2.11, 3.74, 22.39], [-2.11, 0.9, 22.39], [-0.74, 2.32, 20.97], [-3.48, 2.32, 20.97], [-7.58, -1.95, 33.81], [-7.58, 0.9, 33.81], [-6.21, 2.32, 32.39], [-0.74, 5.16, 32.39], [-7.58, 0.9, 30.96], [-7.58, -1.95, 30.96], [-0.74, 5.16, 29.53], [-6.21, 2.32, 29.53], [-7.58, -1.95, 28.1], [-7.58, 0.9, 28.1], [-6.21, 2.32, 26.68], [-0.74, 5.16, 26.68], [-7.58, 0.9, 25.25], [-7.58, -1.95, 25.25], [-0.74, 5.16, 23.82], [-6.21, 2.32, 23.82], [-7.58, -1.95, 22.39], [-7.58, 0.9, 22.39], [-6.21, 2.32, 20.97], [-0.74, 5.16, 20.97], [-4.85, 0.9, 33.81], [-4.85, 3.74, 33.81], [-3.48, -0.53, 32.39], [-6.21, -0.53, 32.39], [-4.85, 3.74, 30.96], [-4.85, 0.9, 30.96], [-6.21, -0.53, 29.53], [-3.48, -0.53, 29.53], [-4.85, 0.9, 28.1], [-4.85, 3.74, 28.1], [-3.48, -0.53, 26.68], [-6.21, -0.53, 26.68], [-4.85, 3.74, 25.25], [-4.85, 0.9, 25.25], [-6.21, -0.53, 23.82], [-3.48, -0.53, 23.82], [-4.85, 0.9, 22.39], [-4.85, 3.74, 22.39], [-3.48, -0.53, 20.97], [-6.21, -0.53, 20.97]], "relaxed_positions_A": [[-6.58, 1.89, 6.51], [-4.93, 0.95, 9.0], [-6.57, -0.0, 10.22], [-6.57, 1.9, 11.49], [-4.93, 0.95, 13.96], [-6.56, 1.9, 16.44], [-6.55, -0.02, 17.62], [-4.92, 0.94, 19.0], [-3.29, 1.89, 6.51], [-1.65, 0.95, 9.0], [-3.29, -0.0, 10.22], [-3.29, 1.9, 11.49], [-1.64, 0.95, 13.96], [-3.3, 1.9, 16.44], [-3.3, -0.02, 17.62], [-1.71, 0.92, 18.98], [-4.93, -0.96, 6.51], [-3.29, 3.79, 9.0], [-4.93, 2.84, 10.22], [-4.93, -0.95, 11.49], [-3.29, 3.79, 13.96], [-4.93, -0.97, 16.44], [-4.93, 2.86, 17.69], [-3.24, 3.74, 18.96], [-0.0, 1.89, 6.51], [-6.57, -1.9, 9.0], [-0.0, 5.69, 10.22], [0.0, 1.9, 11.49], [-6.57, -1.9, 13.96], [-0.02, 1.89, 16.43], [-0.04, 5.69, 17.63], [-6.64, -1.95, 18.96], [-1.65, 4.73, 6.51], [-0.0, 3.79, 9.0], [-1.64, 2.84, 10.22], [-1.64, 4.74, 11.49], [0.0, 3.79, 13.96], [-1.64, 4.73, 16.43], [-1.62, 2.85, 17.64], [-8.14, 0.92, 18.98], [-2.12, 3.73, 33.74], [-2.12, 0.89, 33.74], [-0.75, 2.31, 32.31], [-3.49, 2.31, 32.31], [-2.12, 0.89, 30.88], [-2.12, 3.73, 30.88], [-3.49, 2.31, 29.45], [-0.75, 2.31, 29.45], [-2.12, 3.73, 28.03], [-2.12, 0.89, 28.03], [-0.75, 2.31, 26.6], [-3.49, 2.31, 26.6], [-2.13, 0.89, 25.18], [-2.13, 3.73, 25.18], [-3.5, 2.32, 23.75], [-0.75, 2.31, 23.78], [-2.12, 3.73, 22.3], [-2.09, 0.9, 22.38], [-0.72, 2.3, 20.94], [-3.44, 2.22, 20.94], [-7.6, -1.96, 33.74], [-7.6, 0.89, 33.74], [-6.23, 2.31, 32.31], [-0.75, 5.16, 32.31], [-7.6, 0.89, 30.88], [-7.6, -1.96, 30.88], [-0.75, 5.16, 29.45], [-6.23, 2.31, 29.45], [-7.6, -1.96, 28.03], [-7.6, 0.89, 28.03], [-6.23, 2.31, 26.6], [-0.75, 5.16, 26.6], [-7.59, 0.89, 25.18], [-7.59, -1.96, 25.18], [-0.75, 5.16, 23.77], [-6.22, 2.32, 23.75], [-7.59, -1.96, 22.31], [-7.63, 0.89, 22.37], [-6.29, 2.23, 20.95], [-0.77, 5.17, 20.94], [-4.86, 0.89, 33.74], [-4.86, 3.73, 33.74], [-3.49, -0.53, 32.31], [-6.23, -0.53, 32.31], [-4.86, 3.73, 30.88], [-4.86, 0.89, 30.88], [-6.23, -0.53, 29.45], [-3.49, -0.53, 29.45], [-4.86, 0.89, 28.03], [-4.86, 3.73, 28.03], [-3.49, -0.53, 26.6], [-6.23, -0.53, 26.6], [-4.86, 3.73, 25.17], [-4.86, 0.89, 25.17], [-6.22, -0.54, 23.75], [-3.5, -0.55, 23.75], [-4.86, 0.89, 22.32], [-4.86, 3.73, 22.23], [-3.44, -0.45, 20.96], [-6.28, -0.46, 20.95]], "largest_force_eV_per_A": 0.07}, "run_times": ["structure search with the learned potential PET-MAD and D3 (100 atoms): 122 s on 16 vCPUs (AMD EPYC).", "r²SCAN+rVV10 relaxation of a slab in our DFT code, 7 runs (40 to 100 atoms): 43 to 4,024 s each on 16 vCPUs (AMD EPYC, Intel Xeon).", "r²SCAN+rVV10 single point of a slab in our DFT code, 5 runs (40 to 100 atoms): 13 to 567 s each on 16 vCPUs (AMD EPYC).", "r²SCAN+rVV10 single point of a slab in our DFT code, 2 runs (100 atoms): 4,979 to 9,593 s each on 16 vCPUs (AMD EPYC, Intel Xeon)."]}